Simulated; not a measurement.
{"title": "Infrared bands of the groups that end hydroxylated monoclinic HfO₂(-111), with 2.3 terminal OH, 2.3 bridging OH and 2.3 H₂O per nm²", "sort": "a face's ending", "surface": "hydroxylated monoclinic HfO₂(-111), with 2.3 terminal OH, 2.3 bridging OH and 2.3 H₂O per nm²", "series": [{"series": "faces that are ended with OH and H₂O", "what_changes": "the surface", "here": "hydroxylated monoclinic HfO₂(-111), with 2.3 terminal OH, 2.3 bridging OH and 2.3 H₂O per nm²"}], "method": {"structures": "The slab was cut from the bulk crystal, with 3 trilayers, of which the lowest is held. Water was partly split on it, at places that were sought with the learned potential PET-MAD and ranked in r²SCAN+rVV10. Its back has the same ending, which is held too. r²SCAN+rVV10 in our DFT code relaxed the slab. The periodic cell is 11.87 by 12.09 Å at 114°, with about 10 Å of vacuum along z. For this record each method relaxed all but the 54 held atoms again, in that same cell, by our quasi-Newton optimiser on VASP's forces, to 0.015 eV/Å unless a doubt says otherwise.", "dft": "Plane-wave PAW DFT in VASP 6.6.1, with a cutoff of 520 eV, the Γ point alone, Gaussian smearing of 0.01 eV, a dipole correction, and no spin unless a note says so. A value is r²SCAN+rVV10's unless it names another method.", "vibrations": "Each method's force constants are from central differences of its forces, at ±0.03 Å, or ±0.015 Å for an H on C, N, O, F or another H. Only the atoms whose positions are listed move: the top's ending groups, and usually the atoms that hold them. The others are held in place, and atoms that a translation of the slab relates share their constants.", "bands": "A band gathers nearby modes with one assignment, and gives their summed intensity and their mean wavenumber, weighted by the intensities of r²SCAN+rVV10's modes. Another method's modes, and those with every moving H replaced by D, are matched by overlap, and left out where that is poor. Modes under 300 cm⁻¹ aren't given, nor the slab's own, nor most that are dark because like groups move out of phase. A band's coupling is the kinetic energy that the held neighbours would have as free masses, as a share of its own. It's stated from 4%, where the band is less sure, and the band is left out from 8%, or from 30% for a ligand's own motion. Some that are given still lie among the slab's own phonons, and would mix with them.", "assignments": "Our code makes the assignments, by each bond's share of the potential energy and the bends' kinetic energies. Shares are rough for bends, and for bonds in a ring or a bridge, so a name with a share under half is unsure too. “On” lists a group's bonded neighbours, and a dash says nothing of a bond's order. Symmetric and antisymmetric compare a bridge's bonds to like atoms, and otherwise the like bonds of the atom that is named first. A group is called hydrogen-bonded if its H points towards a C, N, O or F within 2.2 Å, and weakly so within 2.6 Å. Those limits are 2.3 and 2.9 Å for a heavier chalcogen or halogen, and 1.8 and 2.05 Å for a hydride. A force constant is the Cartesian one between the bond's two atoms, along the bond, and not a valence one.", "intensities": "An intensity is the usual double-harmonic one, per mole of cells, for only the named directions of the field. The normal one is from the slope of the whole cell's dipole, so it includes the slab's screening, and is that for a field in the vacuum. The in-plane one sums both directions, from PBEsol's Born charges by perturbation theory, with no dipole correction. These are rough on so few k-points, and what their sum misses zero by is taken off the slab's own heavy atoms. ", "anharmonicity": "“With anharmonicity” is an estimate for stretches of H, which takes each bond as a Morse oscillator whose exponent is from DFT's forces at ±0.06 Å, with one exponent for all of a carbon's H. It's rough for hydrogen-bonded groups."}, "known_errors": ["Against 27 measured bands of groups on oxides and nitrides, mostly as powders or films, r²SCAN+rVV10's wavenumbers (with anharmonicity for stretches of H, and otherwise harmonic) are a median 1.5% off, or 27 cm⁻¹, with 11 too high. 25 are within 6%, and the worst is 9% off. Of 24 differences of 20 cm⁻¹ or more between like bands, 19 have the right sign, and their median error is 60%. 2 more measured bands couldn't be matched with a calculated one. 1 hadn't finished, and couldn't turn the verdict. That missed our marks, which were a median of 2.5%, nine in ten within 6%, four signs in five, and differences to 50%.", "Intensities weren't checked on surfaces. In 21 measured bands of 8 small gases, r²SCAN+rVV10's are a median 18% off, and lie between 0.7 and 1.6 times the measured ones, which are themselves unsure by 10 to 20%.", "On 10 structures, letting one more shell of atoms move moved the bands above 1200 cm⁻¹ by a median of under 0.1% (at most 0.9%), and moved or split the lower ones by a median 0.7% (at most 7.4%). The former's intensities of over 10 km/mol changed by a median of under 1% (at most 87%).", "On 10 structures, a cutoff of 800 eV with finer grids (or on a metal a finer k-mesh and semicore shells) moved the bands above 1200 cm⁻¹ by a median 0.4% (at most 0.9%), and moved or split the lower ones by a median 0.2% (at most 2.1%). The former's intensities of over 10 km/mol changed by a median 3% (at most 25%).", "Wavenumbers are unscaled, and are for this one structure at rest, with its periodic images moving in phase. Overtones, Fermi resonances, line widths, temperature, other conformers and sites, and coupling to groups that are held are all left out."], "on_this_surface": {"moving_atoms": "Hf₆H₁₂O₉", "modes_given": "39 of 81", "bands": [{"assignment": "O–H stretch of OH on Hf", "at": "O130 O131 O132", "modes": 3, "harmonic_per_cm": {"r²SCAN+rVV10": 3800, "rev-vdW-DF2": 3669, "PBEsol": 3692}, "with_anharmonicity_per_cm": 3614, "harmonic_with_D_per_cm": 2766, "normal_intensity_km_per_mol": {"r²SCAN+rVV10": 20, "rev-vdW-DF2": 18, "PBEsol": 21}, "in_plane_intensity_km_per_mol": {"PBEsol": 28}, "bond_Å": {"r²SCAN+rVV10": 0.962, "rev-vdW-DF2": 0.973, "PBEsol": 0.973}, "force_constant_eV_per_Å2": 49.4}, {"assignment": "free O–H stretch of hydrogen-bonded OH₂ on Hf", "at": "O133 O134 O135", "modes": 3, "harmonic_per_cm": {"r²SCAN+rVV10": 3711, "rev-vdW-DF2": 3590, "PBEsol": 3612}, "with_anharmonicity_per_cm": 3522, "harmonic_with_D_per_cm": 2700, "normal_intensity_km_per_mol": {"r²SCAN+rVV10": 0.1, "rev-vdW-DF2": 0.2, "PBEsol": 0.3}, "in_plane_intensity_km_per_mol": {"PBEsol": 390}, "bond_Å": {"r²SCAN+rVV10": 0.969, "rev-vdW-DF2": 0.979, "PBEsol": 0.979}, "force_constant_eV_per_Å2": 46.6}, {"assignment": "O–H stretch of hydrogen-bonded OH on two Hf", "at": "O124 O125 O126", "modes": 3, "harmonic_per_cm": {"r²SCAN+rVV10": 3569, "rev-vdW-DF2": 3403, "PBEsol": 3353}, "with_anharmonicity_per_cm": 3358, "harmonic_with_D_per_cm": 2598, "normal_intensity_km_per_mol": {"r²SCAN+rVV10": 43, "rev-vdW-DF2": 43, "PBEsol": 46}, "in_plane_intensity_km_per_mol": {"PBEsol": 2000}, "bond_Å": {"r²SCAN+rVV10": 0.975, "rev-vdW-DF2": 0.988, "PBEsol": 0.992}, "force_constant_eV_per_Å2": 43.8, "hydrogen_bond": "2.17 Å from H to O"}, {"assignment": "O–H stretch of hydrogen-bonded OH₂ on Hf", "at": "O133 O134 O135", "modes": 3, "harmonic_per_cm": {"r²SCAN+rVV10": 2874, "rev-vdW-DF2": 2756, "PBEsol": 2569}, "range_per_cm": [2874, 2887], "with_anharmonicity_per_cm": 2534, "harmonic_with_D_per_cm": 2096, "normal_intensity_km_per_mol": {"r²SCAN+rVV10": 13, "rev-vdW-DF2": 15, "PBEsol": 17}, "in_plane_intensity_km_per_mol": {"PBEsol": 7200}, "bond_Å": {"r²SCAN+rVV10": 1.012, "rev-vdW-DF2": 1.025, "PBEsol": 1.039}, "force_constant_eV_per_Å2": 29.6, "hydrogen_bond": "1.64 Å from H to O"}, {"assignment": "scissor of OH₂ on Hf", "at": "O133 O134 O135", "modes": 3, "harmonic_per_cm": {"r²SCAN+rVV10": 1665, "rev-vdW-DF2": 1619, "PBEsol": 1604}, "harmonic_with_D_per_cm": 1212, "normal_intensity_km_per_mol": {"r²SCAN+rVV10": 14, "rev-vdW-DF2": 14, "PBEsol": 13}, "in_plane_intensity_km_per_mol": {"PBEsol": 220}}, {"assignment": "wag of OH₂ on Hf", "at": "O133 O134 O135", "share_percent": 48, "mixed_with": "rock of OH₂ on Hf (43%)", "modes": 3, "harmonic_per_cm": {"r²SCAN+rVV10": 1078, "rev-vdW-DF2": 1054, "PBEsol": 1108}, "range_per_cm": [1073, 1078], "harmonic_with_D_per_cm": 784, "normal_intensity_km_per_mol": {"r²SCAN+rVV10": 220, "rev-vdW-DF2": 190, "PBEsol": 170}, "in_plane_intensity_km_per_mol": {"PBEsol": 320}}, {"assignment": "bend of OH on two Hf", "at": "O124 O125 O126", "modes": 3, "harmonic_per_cm": {"r²SCAN+rVV10": 925, "rev-vdW-DF2": 923, "PBEsol": 946}, "harmonic_with_D_per_cm": 675, "normal_intensity_km_per_mol": {"r²SCAN+rVV10": 13, "rev-vdW-DF2": 9.4, "PBEsol": 7.7}, "in_plane_intensity_km_per_mol": {"PBEsol": 330}}, {"assignment": "bend of OH on two Hf", "at": "O124 O125 O126", "share_percent": 47, "mixed_with": "wag of OH₂ on Hf (16%); bend of OH on Hf (16%)", "modes": 5, "harmonic_per_cm": {"r²SCAN+rVV10": 762, "rev-vdW-DF2": 761, "PBEsol": 782}, "range_per_cm": [730, 762], "harmonic_with_D_per_cm": 573, "normal_intensity_km_per_mol": {"r²SCAN+rVV10": 320, "rev-vdW-DF2": 210, "PBEsol": 170}, "in_plane_intensity_km_per_mol": {"PBEsol": 530}}, {"assignment": "wag of OH₂ on Hf", "at": "O133 O134 O135", "share_percent": 30, "mixed_with": "rock of OH₂ on Hf (28%); bend of OH on two Hf (25%)", "modes": 1, "harmonic_per_cm": {"r²SCAN+rVV10": 723, "rev-vdW-DF2": 706, "PBEsol": 716}, "harmonic_with_D_per_cm": 533, "normal_intensity_km_per_mol": {"r²SCAN+rVV10": 13, "rev-vdW-DF2": 100, "PBEsol": 89}, "in_plane_intensity_km_per_mol": {"PBEsol": 110}}, {"assignment": "bend of OH on Hf", "at": "O130 O131 O132", "share_percent": 66, "modes": 3, "harmonic_per_cm": {"r²SCAN+rVV10": 711, "rev-vdW-DF2": 701, "PBEsol": 692}, "range_per_cm": [703, 711], "harmonic_with_D_per_cm": 540, "normal_intensity_km_per_mol": {"r²SCAN+rVV10": 36, "rev-vdW-DF2": 20, "PBEsol": 91}, "in_plane_intensity_km_per_mol": {"PBEsol": 330}}, {"assignment": "torsion of OH on Hf", "at": "O130 O131 O132", "modes": 3, "harmonic_per_cm": {"r²SCAN+rVV10": 574, "rev-vdW-DF2": 572, "PBEsol": 590}, "harmonic_with_D_per_cm": 422, "normal_intensity_km_per_mol": {"r²SCAN+rVV10": 2.0, "rev-vdW-DF2": 0.3, "PBEsol": 0.4}, "in_plane_intensity_km_per_mol": {"PBEsol": 100}}, {"assignment": "torsion of OH₂ on Hf", "at": "O133 O134 O135", "share_percent": 76, "modes": 3, "harmonic_per_cm": {"r²SCAN+rVV10": 541, "rev-vdW-DF2": 518, "PBEsol": 537}, "harmonic_with_D_per_cm": 393, "normal_intensity_km_per_mol": {"r²SCAN+rVV10": 24, "rev-vdW-DF2": 24, "PBEsol": 30}, "in_plane_intensity_km_per_mol": {"PBEsol": 150}}, {"assignment": "Hf–O stretch of OH on Hf", "at": "O130 O131 O132", "coupling_percent": 5, "modes": 3, "harmonic_per_cm": {"r²SCAN+rVV10": 488, "rev-vdW-DF2": 464, "PBEsol": 465}, "range_per_cm": [481, 488], "harmonic_with_D_per_cm": 462, "normal_intensity_km_per_mol": {"r²SCAN+rVV10": 49, "rev-vdW-DF2": 42, "PBEsol": 34}, "in_plane_intensity_km_per_mol": {"PBEsol": 23}, "bond_Å": {"r²SCAN+rVV10": 2.089, "rev-vdW-DF2": 2.107, "PBEsol": 2.103}, "force_constant_eV_per_Å2": 9.6}], "strongest_left_out_for_their_coupling": ["antisymmetric Hf–O stretch of OH on two Hf", "Hf–O stretch of OH₂ on Hf", "symmetric Hf–O stretch of OH on two Hf"], "agreement": "rev-vdW-DF2's wavenumbers lie a mean 2.6% below r²SCAN+rVV10's, and it agrees on the order of 14 of 14 pairs of bands 20 to 200 cm⁻¹ apart. PBEsol's wavenumbers lie a mean 1.9% below r²SCAN+rVV10's, and it agrees on the order of 14 of 14 pairs of bands 20 to 200 cm⁻¹ apart.", "positions_Å": "Hf103 1.99 5.65 13.55; Hf104 7.59 1.97 13.55; Hf105 13.20 -1.71 13.55; Hf112 -1.14 6.90 13.72; Hf113 10.07 -0.45 13.72; Hf114 4.47 3.23 13.72; O124 11.59 -4.69 14.94; O125 0.38 2.66 14.94; O126 5.99 -1.02 14.94; H127 0.90 3.37 15.37; H128 12.11 -3.99 15.37; H129 6.50 -0.31 15.37; O130 1.66 5.38 15.59; O131 12.87 -1.97 15.59; O132 7.26 1.71 15.59; O133 5.15 3.24 15.90; O134 -0.45 6.92 15.90; O135 10.76 -0.43 15.90; H136 5.96 2.64 15.94; H137 11.57 -1.04 15.94; H138 0.36 6.32 15.94; H139 5.51 4.14 16.00; H140 -0.10 7.82 16.00; H141 11.11 0.46 16.00; H142 2.45 5.38 16.14; H143 13.66 -1.97 16.14; H144 8.06 1.70 16.14"}, "run_times": ["r²SCAN+rVV10 relaxation in VASP, after a rough warm-up in PBEsol, 2 runs (144 atoms): 2,568 to 7,638 s each on 32 vCPUs (AMD EPYC, Intel Xeon).", "r²SCAN+rVV10 force constants and dipole derivatives by finite differences in VASP, after a rough warm-up in PBEsol, 3 runs (144 atoms): 6,510 to 9,802 s each on 32 vCPUs (AMD EPYC, Intel Xeon).", "rev-vdW-DF2 relaxation in VASP, after a rough warm-up in PBEsol, 2 runs (144 atoms): 1,550 to 14,311 s each on 16 vCPUs (AMD EPYC).", "rev-vdW-DF2 force constants and dipole derivatives by finite differences in VASP, after a rough warm-up in PBEsol, 3 runs (144 atoms): 2,279 to 8,113 s each on 16 vCPUs (AMD EPYC).", "PBEsol relaxation in VASP, after a rough warm-up in PBEsol (144 atoms): 4,163 s on 16 vCPUs (AMD EPYC).", "PBEsol force constants and dipole derivatives by finite differences in VASP, after a rough warm-up in PBEsol, 3 runs (144 atoms): 2,254 to 4,321 s each on 16 vCPUs (AMD EPYC, Intel Xeon).", "PBEsol Born charges by perturbation theory in VASP, after a rough warm-up in PBEsol (144 atoms): 12,751 s on 16 vCPUs (AMD EPYC)."]}